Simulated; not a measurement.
{"material": "amorphous B₀.₉P₀.₁O₁.₆ on 4H-SiC", "family": "amorphous insulators on GaN and silicon carbide", "design": {"channel": "4H-SiC", "host": "B", "guest": "P", "share": 0.1, "nitrogen": 0}, "what": "one cell of amorphous B₀.₉P₀.₁O₁.₆", "formula": "B45O80P5", "method": "Quenched from the melt with the learned potential PET-MAD, which also gave the vibrations, and relaxed with its cell in r²SCAN (our DFT code). The gap with vibrations is from one snapshot, so its difference from the gap at rest is noisy. A gap is at Γ. It passes over one filled level for every 20 anions, and up to as many empty ones that are spread over fewer than ten atoms. The optical permittivity is from r²SCAN in VASP.", "check_against_measurements": {"summary": "Barriers for holes were compared with 18 photoemission values from three groups, mostly of simple oxides on GaN. A change of insulator within one group's values was 0.63 eV off, against 1.03 eV for predicting no change, but among the metal oxides alone it was hardly better than predicting no change. Barriers for electrons failed the same check (1.6 eV off, no better than no change), and oxynitrides, the interface's own dipole and the other properties are unchecked.", "properties": {"barrier for holes": {"bar": "missed, with an error in a change of 0.63 eV, where 0.5 was allowed and predicting no change gives 1.03", "least_change_taken_as_resolved": "0.65 eV"}}, "failed": {"barrier for electrons": "an error in a change of 1.63 eV, against a bar of 0.50 and 1.60 for predicting no change"}}, "known_limit": "Against 12 measured cases on GaN and SiC, ten of this method's conduction edges were within about 0.8 eV, as often high as low. MgO's was about 3 eV too low, and that of an oxide of Al and Ti 1.5 eV too high. So a change in the barrier for electrons between insulators was no better than predicting none.", "caveats": ["By our own rule, a cell is partly crystallised if its cations' strongest Bragg peak is over half a perfect crystal's. Glassy ones have 0.15 to 0.4 of it, and some lie between.", "The hybrid's gaps of these glasses can miss those of real films by about 2 eV either way. Silica's is 9.9 eV against a measured 8.9 (Afanas'ev and Stesmans, 2000), and MgO's barriers on GaN are 2.3 eV for holes and 0.1 for electrons, against a measured 1.2 and 2.8 (Supardan and colleagues, 2019)."], "quench_ps": 13.8, "partly_crystallised": false, "density_g_cm3": 1.495, "optical_permittivity_zz": 1.864, "gap_ev": {"r2scan": 6.196, "hse06": 7.14, "dielectric_dependent_pbe0": 10.686, "dielectric_dependent_pbe0_with_vibrations": 10.478}, "cations": {"B": {"anions_around": 3.067, "median_bond_angstrom": 1.369}, "P": {"anions_around": 4.0, "median_bond_angstrom": 1.551}}, "largest_force_left_ev_angstrom": 0.275, "structure_from_learned_potential": {"lattice_angstrom": [[12.731, 0.0, 0.0], [0.0, 12.731, 0.0], [0.0, 0.0, 12.731]], "sites_fractional": [["O", 0.672, 0.2423, 0.9542], ["O", 0.6308, 0.6149, 0.5644], ["O", 0.5752, 0.9697, 0.949], ["O", 0.5919, 0.647, 0.9684], ["B", 0.5276, 0.7095, 0.027], ["O", 0.2826, 0.0009, 0.4511], ["O", 0.4152, 0.3018, 0.6261], ["O", 0.67, 0.4263, 0.7236], ["O", 0.3954, 0.0207, 0.96], ["B", 0.5356, 0.6574, 0.5488], ["O", 0.005, 0.5455, 0.9598], ["P", 0.1598, 0.7675, 0.0653], ["P", 0.0927, 0.5149, 0.2346], ["B", 0.8618, 0.529, 0.4984], ["B", 0.6387, 0.6598, 0.8735], ["B", 0.6292, 0.3309, 0.5185], ["O", 0.9465, 0.3149, 0.8435], ["O", 0.069, 0.998, 0.0931], ["B", 0.6698, 0.5158, 0.5458], ["B", 0.8784, 0.681, 0.1485], ["O", 0.735, 0.9224, 0.8054], ["O", 0.9722, 0.8661, 0.7905], ["O", 0.6957, 0.4267, 0.9132], ["O", 0.4964, 0.9487, 0.541], ["B", 0.1849, 0.3379, 0.3175], ["B", 0.3659, 0.4016, 0.379], ["O", 0.2681, 0.897, 0.3054], ["O", 0.5959, 0.2667, 0.4371], ["O", 0.2733, 0.0138, 0.6327], ["O", 0.9115, 0.4119, 0.6859], ["O", 0.189, 0.5749, 0.2166], ["B", 0.2973, 0.0288, 0.9192], ["O", 0.5412, 0.8125, 0.047], ["O", 0.8344, 0.3443, 0.2376], ["P", 0.3723, 0.3934, 0.7014], ["B", 0.1466, 0.9728, 0.0257], ["O", 0.8087, 0.1799, 0.3426], ["B", 0.7066, 0.3446, 0.9767], ["O", 0.6035, 0.2582, 0.7645], ["O", 0.2155, 0.0429, 0.9891], ["B", 0.3004, 0.0611, 0.7241], ["B", 0.7623, 0.1369, 0.255], ["O", 0.8469, 0.5694, 0.3991], ["O", 0.1564, 0.8668, 0.9928], ["O", 0.6357, 0.9524, 0.1226], ["O", 0.4062, 0.494, 0.6381], ["B", 0.5455, 0.8496, 0.5326], ["O", 0.057, 0.7764, 0.6335], ["B", 0.4034, 0.5183, 0.5317], ["O", 0.4531, 0.607, 0.5017], ["O", 0.0506, 0.3704, 0.9854], ["O", 0.7183, 0.851, 0.9773], ["B", 0.9032, 0.8815, 0.1817], ["O", 0.4672, 0.375, 0.3567], ["B", 0.9006, 0.5825, 0.3102], ["O", 0.7915, 0.2863, 0.7516], ["O", 0.2643, 0.711, 0.0378], ["B", 0.3208, 0.9767, 0.3552], ["O", 0.4767, 0.195, 0.3134], ["O", 0.0967, 0.0788, 0.2586], ["B", 0.481, 0.0923, 0.3398], ["B", 0.2688, 0.8275, 0.2279], ["O", 0.8466, 0.6106, 0.2218], ["O", 0.1246, 0.3715, 0.8157], ["O", 0.7025, 0.1019, 0.8171], ["O", 0.3518, 0.1561, 0.7235], ["O", 0.3427, 0.4622, 0.464], ["B", 0.6095, 0.8959, 0.0284], ["B", 0.748, 0.0149, 0.8609], ["O", 0.6538, 0.7575, 0.827], ["O", 0.9731, 0.7097, 0.8866], ["B", 0.8841, 0.3371, 0.757], ["B", 0.9736, 0.6498, 0.981], ["O", 0.9803, 0.2221, 0.2671], ["O", 0.6198, 0.8734, 0.4535], ["O", 0.2731, 0.0159, 0.8166], ["B", 0.7737, 0.3003, 0.1582], ["P", 0.8868, 0.2762, 0.3286], ["O", 0.2514, 0.3811, 0.6816], ["B", 0.3542, 0.7144, 0.1018], ["B", 0.0436, 0.0098, 0.1967], ["B", 0.9851, 0.4627, 0.6277], ["O", 0.9588, 0.5209, 0.5422], ["O", 0.4027, 0.025, 0.3073], ["O", 0.7395, 0.1984, 0.169], ["O", 0.7516, 0.3598, 0.0735], ["P", 0.6263, 0.1879, 0.8548], ["O", 0.1704, 0.8116, 0.179], ["O", 0.8205, 0.9286, 0.1175], ["O", 0.4386, 0.6625, 0.0663], ["B", 0.7272, 0.9743, 0.1642], ["B", 0.676, 0.4735, 0.8169], ["O", 0.9113, 0.3324, 0.4245], ["B", 0.0298, 0.4672, 0.026], ["B", 0.0783, 0.1794, 0.2886], ["O", 0.6047, 0.4366, 0.5145], ["O", 0.9644, 0.9497, 0.2362], ["O", 0.4079, 0.3946, 0.8098], ["B", 0.0172, 0.8184, 0.7094], ["O", 0.9095, 0.8656, 0.9666], ["B", 0.1513, 0.4043, 0.7179], ["O", 0.0304, 0.4798, 0.1347], ["O", 0.0669, 0.6995, 0.054], ["O", 0.5659, 0.051, 0.3918], ["O", 0.106, 0.4072, 0.2948], ["O", 0.3651, 0.1468, 0.5371], ["O", 0.5188, 0.7604, 0.578], ["O", 0.7996, 0.0186, 0.9532], ["O", 0.6821, 0.286, 0.5972], ["B", 0.039, 0.3548, 0.8783], ["B", 0.9498, 0.8122, 0.8831], ["B", 0.5649, 0.9682, 0.4561], ["O", 0.1586, 0.2341, 0.3314], ["B", 0.31, 0.0525, 0.5391], ["O", 0.3538, 0.7742, 0.1912], ["O", 0.7749, 0.5019, 0.5523], ["O", 0.9085, 0.7789, 0.1907], ["O", 0.8826, 0.6596, 0.046], ["O", 0.6712, 0.5803, 0.8139], ["O", 0.0094, 0.5713, 0.3052], ["O", 0.7449, 0.0324, 0.2514], ["O", 0.0908, 0.4552, 0.648], ["B", 0.8183, 0.9167, 0.9963], ["B", 0.5148, 0.2798, 0.3695], ["O", 0.5214, 0.1365, 0.8912], ["O", 0.2871, 0.3629, 0.3188], ["B", 0.3787, 0.2008, 0.6293], ["B", 0.4973, 0.0386, 0.9342], ["B", 0.6945, 0.3184, 0.7027], ["B", 0.7011, 0.8413, 0.8657]]}, "structure_after_r2scan": {"lattice_angstrom": [[12.854, -1.087, -0.268], [-1.087, 13.018, -0.406], [-0.268, -0.406, 12.862]], "sites_fractional": [["O", 0.6683, 0.2132, 0.9193], ["O", 0.6985, 0.635, 0.5759], ["O", 0.53, 0.9627, 0.9433], ["O", 0.534, 0.616, 0.9463], ["B", 0.4917, 0.6861, 0.0042], ["O", 0.3663, 0.9473, 0.5376], ["O", 0.4073, 0.3186, 0.6064], ["O", 0.6722, 0.4104, 0.7248], ["O", 0.3673, 0.0174, 0.9538], ["B", 0.6181, 0.6871, 0.5555], ["O", 0.0208, 0.593, 0.9681], ["P", 0.2062, 0.7726, 0.1236], ["P", 0.0942, 0.5235, 0.2272], ["B", 0.8921, 0.5388, 0.4985], ["B", 0.5916, 0.6226, 0.8584], ["B", 0.6168, 0.3535, 0.5097], ["O", 0.9464, 0.3489, 0.8162], ["O", 0.0937, 0.9482, 0.1303], ["B", 0.7091, 0.534, 0.552], ["B", 0.8979, 0.7279, 0.1717], ["O", 0.6503, 0.8874, 0.7779], ["O", 0.9064, 0.8326, 0.8199], ["O", 0.6762, 0.3992, 0.9113], ["O", 0.6605, 0.9835, 0.5514], ["B", 0.1662, 0.3661, 0.3233], ["B", 0.353, 0.4085, 0.3943], ["O", 0.329, 0.8195, 0.3994], ["O", 0.5583, 0.304, 0.4244], ["O", 0.321, 0.0217, 0.6945], ["O", 0.9272, 0.3808, 0.6361], ["O", 0.1985, 0.588, 0.2282], ["B", 0.2724, 0.0469, 0.9309], ["O", 0.4831, 0.784, 0.9709], ["O", 0.838, 0.3229, 0.2138], ["P", 0.392, 0.4142, 0.6875], ["B", 0.1722, 0.9527, 0.0647], ["O", 0.7889, 0.1663, 0.3149], ["B", 0.6983, 0.3169, 0.9581], ["O", 0.5967, 0.2253, 0.7319], ["O", 0.1944, 0.0299, 0.9997], ["B", 0.2971, 0.1053, 0.7522], ["B", 0.7363, 0.1172, 0.2258], ["O", 0.8787, 0.5907, 0.4106], ["O", 0.2287, 0.8709, 0.0599], ["O", 0.576, 0.9029, 0.1042], ["O", 0.4404, 0.5122, 0.6313], ["B", 0.623, 0.8772, 0.5215], ["O", 0.9613, 0.7335, 0.6611], ["B", 0.4623, 0.5436, 0.5319], ["O", 0.5184, 0.641, 0.5263], ["O", 0.0596, 0.4226, 0.9565], ["O", 0.7055, 0.8082, 0.928], ["B", 0.8746, 0.9078, 0.1134], ["O", 0.3841, 0.3195, 0.3567], ["B", 0.9327, 0.6131, 0.3246], ["O", 0.7873, 0.286, 0.722], ["O", 0.2913, 0.7105, 0.0853], ["B", 0.3672, 0.9199, 0.4328], ["O", 0.448, 0.1657, 0.329], ["O", 0.0946, 0.1062, 0.2237], ["B", 0.4701, 0.0803, 0.374], ["B", 0.318, 0.7834, 0.2987], ["O", 0.9016, 0.6854, 0.2656], ["O", 0.1346, 0.4002, 0.796], ["O", 0.6699, 0.069, 0.784], ["O", 0.3152, 0.2021, 0.7156], ["O", 0.4194, 0.4884, 0.4453], ["B", 0.527, 0.8808, 0.007], ["B", 0.6962, 0.9803, 0.826], ["O", 0.5954, 0.7072, 0.7974], ["O", 0.0086, 0.7695, 0.9513], ["B", 0.8873, 0.3382, 0.7226], ["B", 0.0013, 0.6859, 0.0224], ["O", 0.9656, 0.2091, 0.254], ["O", 0.5582, 0.8892, 0.4332], ["O", 0.251, 0.0942, 0.8445], ["B", 0.7706, 0.2738, 0.1327], ["P", 0.8797, 0.2639, 0.3069], ["O", 0.2716, 0.4112, 0.6779], ["B", 0.3789, 0.6978, 0.1484], ["B", 0.0373, 0.0222, 0.1681], ["B", 0.0065, 0.446, 0.5962], ["O", 0.9884, 0.5178, 0.529], ["O", 0.3954, 0.9917, 0.3618], ["O", 0.7254, 0.1711, 0.1384], ["O", 0.7509, 0.3319, 0.0536], ["P", 0.6115, 0.1575, 0.8176], ["O", 0.2326, 0.8085, 0.24], ["O", 0.7594, 0.924, 0.0834], ["O", 0.4562, 0.6598, 0.0996], ["B", 0.6744, 0.9484, 0.1376], ["B", 0.6618, 0.4492, 0.8215], ["O", 0.9096, 0.327, 0.4031], ["B", 0.0379, 0.5066, 0.0131], ["B", 0.0677, 0.1938, 0.2698], ["O", 0.6234, 0.4607, 0.5207], ["O", 0.9321, 0.0054, 0.1505], ["O", 0.4396, 0.4117, 0.7914], ["B", 0.9355, 0.7797, 0.7382], ["O", 0.8833, 0.8839, 0.9922], ["B", 0.1681, 0.4164, 0.6988], ["O", 0.032, 0.4994, 0.1208], ["O", 0.0953, 0.7197, 0.1074], ["O", 0.5645, 0.0796, 0.4281], ["O", 0.0977, 0.4103, 0.2624], ["O", 0.388, 0.1345, 0.5643], ["O", 0.6458, 0.7939, 0.5645], ["O", 0.7635, 0.9897, 0.9106], ["O", 0.6646, 0.297, 0.5744], ["B", 0.0454, 0.3924, 0.8522], ["B", 0.9364, 0.8247, 0.9244], ["B", 0.5945, 0.995, 0.4662], ["O", 0.1434, 0.2605, 0.3268], ["B", 0.3593, 0.0345, 0.5967], ["O", 0.388, 0.7311, 0.251], ["O", 0.8069, 0.5089, 0.5546], ["O", 0.8776, 0.8275, 0.1767], ["O", 0.91, 0.6741, 0.0808], ["O", 0.6488, 0.5507, 0.8305], ["O", 0.017, 0.563, 0.3035], ["O", 0.6931, 0.0149, 0.2242], ["O", 0.111, 0.4415, 0.6174], ["B", 0.77, 0.901, 0.9663], ["B", 0.4664, 0.2668, 0.3725], ["O", 0.499, 0.108, 0.8524], ["O", 0.2517, 0.4237, 0.374], ["B", 0.3716, 0.2179, 0.6286], ["B", 0.4645, 0.0281, 0.9161], ["B", 0.6918, 0.3135, 0.6817], ["B", 0.6509, 0.8001, 0.8326]]}, "run_times": ["r²SCAN and HSE06 on the channel's crystal in our DFT code (8 atoms): 8 s on 16 vCPUs (Intel Xeon).", "melt, quench and vibrations of the glass with PET-MAD, 6 runs (130 atoms): 2,866 to 3,003 s each on 4 vCPUs (AMD EPYC).", "r²SCAN relaxation of the glass in our DFT code, with no result: 2,467 s on 16 vCPUs (Intel Xeon).", "r²SCAN relaxation of the glass in our DFT code, 5 runs (130 atoms): 525 to 730 s each on 16 vCPUs (AMD EPYC, Intel Xeon).", "levels of the glass in our DFT code, once with HSE06 and twice with dielectric-dependent PBE0, 5 runs (130 atoms): 299 to 601 s each on 16 vCPUs (AMD EPYC, Intel Xeon).", "melt and quench of the insulator on the channel with PET-MAD, 10 runs (300 atoms): 768 to 2,213 s each on 16 vCPUs (AMD EPYC, Intel Xeon).", "r²SCAN relaxation of the stack in our DFT code, 10 runs (396 atoms): 282 to 508 s each on 16 vCPUs (AMD EPYC, Intel Xeon)."]}